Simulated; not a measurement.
{"formula": "Ba3YIr2O9", "space_group": "P6_3/mmc", "property": "surface energy and work function", "of": {"face": "(1 0 -1 1)", "terminations": ["BaO, with Ba2O6 at 1.57 Å beneath it as cut", "BaO, with Y at 0.32 Å and Ba2O6 at 1.56 Å beneath it as cut"]}, "method": {"name": "r²SCAN on a slab", "program": "dft", "known_error": "In our r²SCAN tests on four faces of Fe and Ni, work functions were 0.25 to 1.0 eV too low, and Fe's mean surface energy matched measurement; other magnets' are untested."}, "notes": ["The slab was started in the crystal's magnetic order, and no other was tried at the face.", "The surface stress is rough: in our test on one face of a metal, it went from 0.8 to 1.9 N/m with the mesh and the thickness.", "The cut isn't flat, but goes round some atoms.", "The cut breaks 28.7 Ba–O (2.90 to 3.06 Å) and 5.5 Y–O (2.20 Å) bonds per nm², for the two new faces together.", "The slab's two sides differ, so its energy and stress are their means, and any pair of numbers is in the order of the terminations.", "The slab is bare and stoichiometric. A learned potential (PET-OMat) chose its cut and starting positions, from which r²SCAN relaxed it, with its middle held. A reconstruction may have been missed, and no other thickness was tried.", "The values leave out spin–orbit coupling.", "The remaining notes are on the crystal's structure and ground state.", "Without a U, r²SCAN can turn an insulating oxide or halide with moments into a metal.", "r²SCAN can give a metal moments that are too large, or that the real one lacks, and can choose the wrong order."], "caution": "The crystal's structure or ground state is in some doubt; see the notes after the results.", "values": {"mean_surface_energy_J_per_m2": 1.25, "work_function_eV": [2.95, 2.12], "mean_tensile_surface_stress_averaged_over_directions_N_per_m": 0.8, "outer_atoms_move_out_from_slab_middle_A": [{"Ba": -0.32, "O": -0.02}, {"O": 0.01, "Ba": -0.32}]}, "structure": {"cell": {"a": 5.885, "c": 14.542}, "sites": [["Ba", "2b", 0, 0, 0.25], ["Ba", "4f", "1/3", "2/3", 0.0926], ["Y", "2a", 0, 0, 0], ["Ir", "4f", "1/3", "2/3", 0.6648], ["O", "6h", 0.5086, 0.0172, 0.25], ["O", "12k", 0.1766, 0.3532, 0.5873]], "relaxed_in": "r²SCAN", "starting_structure": "a calculated one from the Materials Project", "slab": {"atoms": 90, "thickness_A": 14.4, "surface_cell": {"a": 5.89, "b": 15.69, "gamma": 79.2}}}, "ground_state": {"method": "r²SCAN", "program": "dft", "energy_above_hull_meV_per_atom": 0, "magnetic_order": "ferromagnetic", "kind_of_order_is_decided_in_this_method": false}, "notes_on_the_results": {"notes": ["Another cut of this face gives 1.17 J/m², as the mean of its two sides.", "The remaining notes are on the crystal's structure and ground state.", "The magnetic order is undecided, since the lowest states are too close to rank with confidence.", "Spin–orbit coupling takes the ground state's density of states at the Fermi level from 0.29 to 0.36 per eV per atom."]}, "run_times": {"this_property": ["The learned potential PET-OMat, first guess at the structure, which DFT may not use (30 atoms): 8 s on 4 vCPUs (AMD EPYC).", "The learned potential PET-OMat, screening and relaxations of candidate slabs, 4 runs: from 86 s (at most 96 atoms, 1 face) to 7.3 min (at most 162 atoms, 6 faces) on 16 vCPUs (AMD EPYC), summing to 15 min.", "r²SCAN relaxation in a fixed cell, 6 runs (spin-polarised, cell with vacuum): from 96 s (30 atoms, 49 k-points, 8 steps) to 23 min (90 atoms, 21 k-points, 10 steps) on 16 vCPUs (AMD EPYC), summing to 54 min.", "r²SCAN single point, 10 runs (spin-polarised): from 46 s (30 atoms, 500 k-points) to 19 min (90 atoms, 40 k-points, cell with vacuum) on 16 vCPUs (AMD EPYC), summing to 57 min.", "Together these used 33 vCPU-hours.", "These runs were for 6 cuts of its faces together."]}}